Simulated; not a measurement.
{"formula": "Cs2ZnNp2S6", "space_group": "C2/m", "property": "effective masses", "method": {"name": "r²SCAN+rVV10 without spin–orbit coupling or phonons, as the bare bands' conductivity masses, averaged over each edge's carriers at 300 K", "program": "The DFT code and BoltzTraP2 26.3.1"}, "notes": ["A carrier's mass is the harmonic mean over directions.", "The distance to the next band is the least at one k-point, among the states within 0.1 eV of the edge.", "The masses are averaged over magnetic domains.", "The moments are held in their order, which a real crystal may have lost at 300 K. Another order, even of nearly the same energy, can halve or double a heavy mass.", "Values are capped at 50 mₑ. A heavier mass is only rough, and the interpolation's noise can make it far too light.", "In reality an actinide's 5f bands are much changed by spin–orbit coupling and by correlation, which are left out, so the figures for any edge that is made of them are only a rough guide.", "The remaining notes are on the crystal's structure and ground state.", "A partly filled 5f shell has several states in r²SCAN, and a calculation can end in one that is up to 0.1 eV per atom above the lowest, with another gap and another ranking of the magnetic orders.", "The ground state's moments on neptunium are the spins alone, without the orbital moments that spin–orbit coupling brings. The real moments on neptunium, and their order, may be quite different, or they may vanish.", "r²SCAN puts the filled 5f levels of neptunium too high and the empty ones too low, so the real gap may be much wider than r²SCAN's.", "With spin–orbit coupling a gap in r²SCAN+rVV10 is usually too narrow, so it needn't be nearer the real one than the gap without.", "r²SCAN+rVV10 can choose the wrong magnetic order, or give one to a crystal that really has none."], "caution": "Some of these results are doubtful; see the notes after them.", "values": {"electron_mass_mₑ": 8.8, "electron_masses_by_direction_mₑ": {"along b": 3.9, "along a": 11, "normal to the ab plane": "over 50"}, "electron_density_of_states_mass_mₑ": 9.2, "effective_density_of_conduction_states_at_300_K_per_cm3": 7e+20, "distance_to_the_next_conduction_band_of_its_spin_eV": 0.02, "hole_mass_mₑ": 28, "hole_masses_by_direction_mₑ": {"along b": 16, "at 3° from a": 28, "at 3° from the normal to the ab plane": "over 50"}, "hole_density_of_states_mass_mₑ": 13, "effective_density_of_valence_states_at_300_K_per_cm3": 1.2e+21, "distance_to_the_next_valence_band_of_its_spin_eV": 0.08}, "structure": {"cell": {"a": 6.662, "b": 12.155, "c": 8.503, "beta": 105.45}, "sites": [["Cs", "4g", 0, 0.1575, 0], ["Zn", "2c", 0, 0, 0.5], ["Np", "4h", 0, 0.3341, 0.5], ["S", "4i", 0.246, 0, 0.3409], ["S", "8j", 0.2313, 0.1737, 0.6823]], "relaxed_in": "r²SCAN+rVV10", "starting_structure": "a calculated one from the Alexandria database"}, "ground_state": {"method": "r²SCAN+rVV10", "program": "dft", "energy_above_hull_meV_per_atom": 71, "magnetic_order": "antiferromagnetic"}, "notes_on_the_results": {"notes": ["Electrons: 3.94 mₑ along b, 11.4 along a and 4000 normal to the ab plane, with a harmonic mean of 8.78. Their density-of-states mass, with all bands and valleys, is 9.16 mₑ. At the edge's own wavevector, the next band of its spin lies 0.07 eV higher. Among the states within 0.1 eV of the edge, that vertical distance falls to about 0.02 eV.", "Holes: 16.2 mₑ along b, 28.5 at 3° from a and 110 at 3° from the normal to the ab plane, with a harmonic mean of 28.3. Their density-of-states mass, with all bands and valleys, is 13.3 mₑ. At the edge's own wavevector, the next band of its spin lies 0.19 eV lower. Among the states within 0.1 eV of the edge, that vertical distance falls to about 0.08 eV.", "The gap of these bands, 1.10 eV, is well under HSE06's, 2.42, so their edges may be other states than the real ones, or have other shapes.", "The magnetic cell is twice as large as the crystal's primitive cell. That folds the bands, so the next band can be the same one, brought from another wavevector."], "on_the_method": {"known_error": "We have no test on magnets or on bands as narrow as its electrons' and holes', whose masses depend strongly on the functional, and whose real carriers often hop as small polarons."}}, "run_times": {"this_property": ["r²SCAN+rVV10 single point with band energies, 5 runs (22 atoms, 72 k-points, spin-polarised): from 5.2 min (bands at 1 k-point) to 9.3 min (bands at 303 k-points) on 16 vCPUs, summing to 34 min.", "BoltzTraP2, band interpolation and Boltzmann transport (22 atoms, 22 bands, 309 irreducible k-points): 5 s on 4 vCPUs (Intel Xeon).", "Together these used 9.2 vCPU-hours."]}}